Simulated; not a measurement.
{"formula": "Ta2VRh", "space_group": "P4/mmm", "property": "optical response and colour of a metal", "method": {"name": "r²SCAN", "program": "dft", "known_error": "In our tests on 21 metals, its reflectance near 633 nm missed the measured one by 4 percentage points in the median, but by 19 to 28 in copper, TiN and AuAl₂, and in an earlier test by 38 in VN."}, "notes": ["The spectrum is that of independent particles, without local fields or spin–orbit coupling. The free electrons' damping isn't calculated, but taken as 0.1 eV. The transitions between bands are smeared by 0.1 eV, and their lifetimes, which would smooth peaks and dips, are left out.", "A reflectance is a flat surface's at normal incidence, and the colour is that of its mirror reflection in daylight. They and ε are means over polarisations. The film is free-standing and has that mean ε, and the sunlight is AM1.5G. The sphere is far smaller than the wavelength, and a value for a range is a mean over photon energy. The dip is the lowest clear local minimum from 390 to 750 nm, and its place is only rough.", "These are the figures of the magnetic order that is given, and can change much with that order. The plasma energy and colour can be far off if the moments are false.", "The lowest plasmon is taken as the first energy at which ε₁ rises through zero with an ε₂ under 2, or under 5 if that zero is sharp. The strongest peak of energy loss can lie far higher. Over 8 eV ε₁ often grazes zero, so the plasmon can be many eV wide, and another zero could have counted. Its energy hasn't been tested against measurement."], "caution": "The crystal's structure or ground state is in some doubt; see the notes after the results.", "values": {"unscreened_plasma_energy_of_free_electrons_eV": 4.68, "least_unscreened_plasma_energy_over_polarisations_eV": 3.8, "polarisation_of_plasmon_and_onset": "across c", "lowest_plasmon_eV": 16.3, "interband_onset_eV": null, "reflectance_percent": {"450 nm": 52, "550 nm": 61, "633 nm": 62, "650 nm": 62}, "permittivity_at_633_nm": {"ε1": -3.6, "ε2": 30}, "dip_in_reflectance": {"wavelength_nm": 400, "reflectance_percent": 48}, "interband_ε2": {"0.5 eV": 65, "0.75 eV": 62, "1 eV": 54, "1.25 eV": 45, "1.5 eV": 33, "2 eV": 29, "3 eV": 16, "5 eV": 13}, "plasmonic_quality_−ε1/ε2_at_633_nm": 0.12, "colour_CIELAB": {"L*": 82, "a*": -2, "b*": 8, "C*": 8}, "sunlight_absorbed_by_an_opaque_piece_percent": 37, "daylight_through_a_10_nm_film_percent": 17, "width_of_hyperbolic_range_eV": 0.0, "absorption_of_a_small_sphere_in_water_um2_per_um3": {"400 to 700 nm": 13, "700 to 1350 nm": 3.6}, "mean_interband_ε2_from_800_to_2500_nm": 52}, "structure": {"cell": {"a": 3.15, "c": 6.31}, "sites": [["Ta", "2g", 0, 0, 0.2417], ["V", "1c", 0.5, 0.5, 0], ["Rh", "1d", 0.5, 0.5, 0.5]], "relaxed_in": "r²SCAN", "starting_structure": "a calculated one from the Alexandria database"}, "ground_state": {"method": "r²SCAN", "program": "dft", "energy_above_hull_meV_per_atom": 36, "magnetic_order": "ferromagnetic", "kind_of_order_is_decided_in_this_method": false}, "notes_on_the_results": {"notes": ["The free electrons' plasma energy is 4.68 eV (5.1 across c and 3.8 along c). The plasmon is given for light polarised across c, where the crystal conducts best. That polarisation's ε₁ first rises through zero at 2.93 eV, but with an ε₂ of 15 that is too damped to count as a plasmon. The lowest zero that is sharp, or has little loss, is the plasmon at 16.30 eV.", "For light polarised across c, the ε₂ of the transitions between bands is already over 1 at 0.3 eV, the lowest energy that is looked at, so no onset is given. A clear window, in which it stays under 1 just above the plasmon, is looked for only where the plasmon lies under 5 eV.", "At 633 nm, by axis, ε is −6.1 + 29i across c and 1.6 + 31i along c. Depending on the polarisation, it reflects 64% across c and 60% along c, a contrast of 4 points.", "The absorption of a small sphere of it in water has no strong, clear peak between 0.5 and 5 eV, but rises to 40 μm² per μm³ by 5 eV. The sphere's plasmon needs ε₁ near −3.5 and a small ε₂.", "From 0.56 eV to 2.12 eV, ε₁ is negative for one polarisation and positive for another, and that is the widest of several such stretches. But to count as hyperbolic it has to be larger in size than ε₂ in both, and no such range is 0.05 eV wide. Within that stretch it comes nearest at 0.76 eV, where ε is −21 + 75i across c and 15 + 50i along c.", "The remaining notes are on the crystal's structure and ground state.", "The magnetic order is undecided, since the lowest states are too close to rank with confidence. DFT often gives a metal weak moments that the real one lacks, so this one's may not be real."]}, "run_times": {"this_property": ["r²SCAN single point with independent-particle optics (4 atoms, 3,388 k-points, 847-point k-mesh for the optics, 70 bands, k·p interpolation between the k-points, spin-polarised): 97 s on 4 vCPUs (AMD EPYC)."]}}